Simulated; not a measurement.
{"title": "SiH₂Cl* + H* → SiH₂* + HCl(g), at two neighbouring atoms of a step's edge (Si–SiH₂Cl and Si–H) on otherwise H-covered Si(001)-2×1 with unrebonded SB steps", "sort": "elimination from an adsorbed fragment", "process": "epitaxy on Si from the vapour, or its doping, pretreatment or contamination", "equation": "SiH₂Cl* + H* → SiH₂* + HCl(g)", "surface": "H-covered Si(001)-2×1 with unrebonded SB steps: a strip of the top layer, three dimers long, that repeats every eight surface spacings. The steps cross its dimer rows, and each atom of their edges keeps a dangling bond. Each dangling bond bears H, except at the reacting site. The site is two neighbouring atoms of a step's edge (Si and Si), of which the first bears SiH₂Cl and the second H. In the equation, * marks a group on the surface.", "series": [{"series": "elimination from an adsorbed fragment, as the face changes (reaction: SiH₂Cl* + H* → SiH₂* + HCl(g); crystal: Si; cover of the other sites: H)", "what_changes": "the face", "here": "(001)-2×1 with unrebonded SB steps, at two neighbouring atoms of a step's edge (Si–SiH₂Cl and Si–H)"}, {"series": "elimination from an adsorbed fragment, as the reaction changes (crystal: Si; face: (001)-2×1 with unrebonded SB steps; cover of the other sites: H; site: two neighbouring atoms of a step's edge)", "what_changes": "the reaction", "here": "SiH₂Cl* + H* → SiH₂* + HCl(g), at two neighbouring atoms of a step's edge (Si–SiH₂Cl and Si–H)"}], "method": {"slab": "The slab has 7 atomic layers, and was built at the bulk's r²SCAN+rVV10 lattice constants. Its lowest two layers are held, as is the underside's ending of H. The top's reconstruction and cover were chosen, and weren't tested against others. For this record DFT relaxed all but the 128 held atoms of the slab's 307 (Si₂₀₅H₁₀₁Cl), in a periodic cell of 15.37 by 30.75 Å at 90° (4.73 nm²) that is 22.5 Å high.", "dft": "Plane-wave PAW DFT in our DFT code, with a cutoff of 510 eV (around which the plane waves fade out), the single k-point (0.25, 0.25), Gaussian smearing of 0.02 eV and a dipole correction. Each gas is one molecule in a box, at the same cutoff. Structures were converged on r²SCAN+rVV10's own forces, to 0.03 eV/Å unless a doubt says otherwise, by our optimiser, in which a learned potential only chooses the next point. Each energy is then a single point with a search for lower electronic states, magnetic ones included. The values in HSE06-D3(BJ), rev-vdW-DF2 and RPBE are such single points on r²SCAN+rVV10's structures, and not those methods' own minima or saddles. RPBE has no dispersion term, so can put a state that dispersion binds, as it does a large adsorbed molecule, far too high.", "search": "Paths were searched with the potential PET-MAD (PET-MAD-S 1.6, learned from r²SCAN without spin), with D3(BJ) added. From 2 choices of reacting atoms it relaxed 95 poses with the bonds half made, tried to climb from 2 of them to saddles, and drove the bonds from 10 other starts, and found 12 paths, repeats included. The choices were of these sorts: the group's Cl leaves with the other site's H; the group's Cl leaves with the other site's H, and its Si atom bonds to that site. 2 of the lowest paths were then tried in DFT. The record gives one that runs downhill from the gas if there is one, and otherwise the lowest, preferring those without side reactions. Each saddle has a negative curvature in DFT, and was followed down on both sides. A lower path, or another reaction altogether, may exist.", "clusters": "A value “on a cluster” is the slab's in HSE06-D3(BJ), plus the named method's less HSE06-D3(BJ)'s on H17ClSi8, which is cut from each structure around the reacting atoms, with H on its 11 cut bonds. A gas is its own cluster. Those runs are our DFT code's, all-electron and scalar-relativistic, with the functionals in x2c-TZVPPall with added diffuse functions, and with no counterpoise correction. CCSD(T) is on restricted Hartree–Fock orbitals, with a frozen core and frozen natural orbitals, in x2c-TZVPPall, and MP2 adds the step to x2c-QZVPPall with diffuse functions, without extrapolating. Whatever the cluster leaves out, such as most of a molecule's binding by dispersion, stays the hybrid's. As a test of the cut, the change from r²SCAN+rVV10 to HSE06-D3(BJ) in the reaction energy differs by 0.11 eV between cluster and slab, or 3% of that value.", "zero_point_terms": "They are harmonic, from the vibrations of 12 atoms at and around the reacting bonds, with all the others held. Each is for r²SCAN+rVV10's own states, and needn't suit a method whose value is between others."}, "known_errors": ["This sort of step hasn't been checked against measurements. Where 17 of our saddles' energies from the gas were set against experiments, mostly for small molecules on silicon and metals, r²SCAN+rVV10 was off by 0.38 eV on average (70% of their mean size), and too low in 16. On the same structures the error was 0.30 eV (55%) in rev-vdW-DF2, 0.28 eV (51%) in RPBE.", "In 94 random steps of this kind, a second search with two to four times the tries found a path more than 0.1 eV lower, or one with no barrier, in 6, where barriers averaged 1.0 eV. Six slower ones hadn't ended, and neither search can find a mechanism that wasn't among its routes.", "On our structures, mostly of non-metals, VASP's single points repeated 133 of r²SCAN+rVV10's barriers to 0.008 eV on average (1% of their mean size), and 159 reaction energies to 0.012 eV (1%). A finer k-mesh moved such values by under 0.01 eV on average (under 1%), and by 0.17 eV at most.", "Energies are electronic ones, extrapolated to no smearing, with no zero-point, thermal or entropy terms and no spin–orbit coupling. They hold for this slab and coverage, and the slab's size wasn't varied for this case."], "doubts": ["Some of these results are doubtful; see the notes after them."], "reacting_bonds": {"site_and_mechanism": "the group's Cl leaves with the other site's H", "bonds_to_form": ["Cl305–H303"], "bonds_to_break": ["Si304–Cl305", "Si28–H303"]}, "outcome": "One saddle was found on the path. The path's largest rise is from the surface before the step to the products apart.", "values": [{"quantity": "barrier", "definition": "The energy of the saddle less that of the surface before the step.", "eV": null}, {"quantity": "reverse barrier", "definition": "The energy of the saddle less that of the path's end.", "eV": null}, {"quantity": "largest rise", "definition": "Each method's own largest rise from one state to a later one, between the reactants and the products, among the states that it calculated. In r²SCAN+rVV10 it's from the surface before the step to the products apart.", "eV": null}, {"quantity": "reaction energy", "definition": "The energy of the products apart less that of the surface before the step. It's negative where the step releases energy. The surface after was relaxed from this path's end, and may not be in its lowest form.", "eV": {"r²SCAN+rVV10": 3.33, "CCSD(T) on a cluster": null, "HSE06-D3(BJ)": 3.33, "rev-vdW-DF2": 3.01, "RPBE": 2.68, "ωB97M-V on a cluster": 3.65}, "agreement": "The slab's 3 methods with dispersion agree on the sign, and span 0.32 eV, or 10% of r²SCAN+rVV10's value. RPBE, without dispersion, has the same sign as r²SCAN+rVV10.", "zero_point_term_to_add_eV": {"r²SCAN+rVV10": -0.13}}, {"quantity": "reaction energy to the lowest product found", "definition": "The same equation's energy, to the lowest product of a separate search over sites and conformers, which a learned potential proposed and DFT relaxed. No path to that product was calculated. This case's series take this value. Its route or site, before it relaxed: the group's Cl leaves with the other site's H, and its Si atom bonds to that site. In it Si28 is bonded to Si59, Si4, Si304 and Si60; Si304 is bonded to H307, H306, Si28 and Si27.", "eV": {"r²SCAN+rVV10": 2.01, "HSE06-D3(BJ)": 1.98, "rev-vdW-DF2": 1.88, "RPBE": 1.54}, "agreement": "The slab's 3 methods with dispersion agree on the sign, and span 0.13 eV, or 6% of r²SCAN+rVV10's value. RPBE, without dispersion, has the same sign as r²SCAN+rVV10."}, {"quantity": "reaction energy before anything leaves", "definition": "The energy of the path's end less that of the surface before the step.", "eV": {"r²SCAN+rVV10": 2.9, "CCSD(T) on a cluster": 3.28, "HSE06-D3(BJ)": 2.87, "rev-vdW-DF2": 2.6, "RPBE": 2.51, "ωB97M-V on a cluster": 3.27}, "agreement": "The slab's 3 methods with dispersion agree on the sign, and span 0.30 eV, or 10% of r²SCAN+rVV10's value. RPBE, without dispersion, has the same sign as r²SCAN+rVV10.", "zero_point_term_to_add_eV": {"r²SCAN+rVV10": -0.12}}, {"quantity": "desorption energy of what leaves", "definition": "The energy of the products apart less that of the path's end. It includes the surface's relaxation afterwards, and no barrier to it was searched for.", "eV": {"r²SCAN+rVV10": 0.43, "CCSD(T) on a cluster": null, "HSE06-D3(BJ)": 0.47, "rev-vdW-DF2": 0.41, "RPBE": 0.16, "ωB97M-V on a cluster": 0.38}, "agreement": "The slab's 3 methods with dispersion agree on the sign, and span 0.06 eV, or 14% of r²SCAN+rVV10's value. RPBE, without dispersion, has the same sign as r²SCAN+rVV10.", "zero_point_term_to_add_eV": {"r²SCAN+rVV10": -0.01}}], "notes": ["No rate is given, since the barrier or the vibrations that were calculated don't support one.", "CCSD(T) on a cluster gave no energy for the surface after the step. Its T₁ diagnostic of 0.026 is too large for one reference to be trusted."], "states": {"about": "All of these are r²SCAN+rVV10's, unless a key names another method. An atom's number is its place in the cell, and a bonded neighbour is any atom within about 1.3 times the sum of the covalent radii, which at a saddle can be a mere contact. Energies count from the surface before the step, with any arriving gas far away. An imaginary wavenumber is from DFT's curvature along a direction that the optimiser's model gave, so its size is a lower limit. Stiff vibrations are the harmonic ones above 1300 cm⁻¹, of the atoms around the reacting bonds alone. Bader's charges are left out where their basins were doubtful, and on a slab with covalent bonds between like atoms, where their signs can mislead. Löwdin's are on another scale, and are too positive by the electrons that their orbitals miss, as their mean shows. A slab's gap and edges are those of the whole thin slab at its k-points, surface states and underside included, so they aren't the material's own. Those points omit Γ, so they can overstate even the slab's gap, and serve only to compare states. Where a molecule has no bound empty level, its LUMO is a state of its box. The dipole is the whole cell's, and is positive where its positive end is on top.", "in_order": [{"state": "the surface before the step", "is": "a minimum", "energy_eV": 0.0, "lengths_Å": {"Cl305–H303": 3.25, "Si304–Cl305": 2.07, "Si28–H303": 1.49}, "stiff_vibrations_per_cm": [2154, 2163, 2164, 2198, 2224], "bonded_neighbours_Å": {"Si28": "H303 1.49, Si59 2.34, Si4 2.36, Si60 2.37", "H303": "Si28 1.49", "Si304": "H307 1.48, H306 1.49, Cl305 2.07, Si27 2.33", "Cl305": "Si304 2.07"}, "loewdin_charges_e": {"Si28": 0.14, "H303": -0.05, "Si304": 0.62, "Cl305": -0.25, "mean of all atoms": 0.04}, "gap_eV": {"r²SCAN+rVV10": 1.97, "HSE06-D3(BJ)": 2.43}, "band_edges_from_the_vacuum_eV": {"r²SCAN+rVV10": {"highest_filled": -5.44, "lowest_empty": -3.47}, "HSE06-D3(BJ)": {"highest_filled": -5.7, "lowest_empty": -3.27}}, "dipole_e_Å": 0.32}, {"state": "the path's start", "is": "a minimum", "energy_eV": 0.0, "lengths_Å": {"Cl305–H303": 3.19, "Si304–Cl305": 2.07, "Si28–H303": 1.49}}, {"state": "the saddle", "is": "a saddle", "energy_eV": 2.94, "lengths_Å": {"Cl305–H303": 1.43, "Si304–Cl305": 3.82, "Si28–H303": 1.98}, "angles_deg": {"Si304–Cl305–H303": 81, "Si28–H303–Cl305": 167}, "imaginary_wavenumber_per_cm": 37, "stiff_vibrations_per_cm": [1538, 2151, 2208, 2254], "bonded_neighbours_Å": {"Si28": "Si59 2.34, Si4 2.36, Si60 2.37", "H303": "Cl305 1.43", "Si304": "H306 1.48, H307 1.49, H291 1.64, Si27 2.37", "Cl305": "H303 1.43"}, "loewdin_charges_e": {"Si28": -0.17, "H303": 0.15, "Si304": 0.52, "Cl305": -0.35, "mean of all atoms": 0.04}, "gap_eV": {"r²SCAN+rVV10": 0.58, "HSE06-D3(BJ)": 1.0}, "dipole_e_Å": 0.06, "other_bonds_since_the_reactants": "H291–Si304 formed"}, {"state": "the path's end", "is": "a minimum", "energy_eV": 2.9, "lengths_Å": {"Cl305–H303": 1.38, "Si304–Cl305": 4.55, "Si28–H303": 2.09}, "stiff_vibrations_per_cm": [1570, 1650, 2149, 2196, 2228], "bonded_neighbours_Å": {"Si28": "Si59 2.34, Si4 2.36, Si60 2.37", "H303": "Cl305 1.38", "Si304": "H306 1.48, H307 1.49, H291 1.65, Si27 2.36", "Cl305": "H303 1.38"}, "loewdin_charges_e": {"Si28": -0.21, "H303": 0.17, "Si304": 0.52, "Cl305": -0.31, "mean of all atoms": 0.04}, "gap_eV": {"r²SCAN+rVV10": 0.54, "HSE06-D3(BJ)": 0.94}, "dipole_e_Å": 0.09, "other_bonds_since_the_reactants": "H291–Si304 formed"}, {"state": "the surface after the step", "is": "a minimum", "stiff_vibrations_per_cm": [1546, 2133, 2193, 2229], "bonded_neighbours_Å": {"Si28": "Si59 2.35, Si4 2.37, Si60 2.38", "Si304": "H306 1.48, H307 1.49, H291 1.65, Si27 2.35"}, "loewdin_charges_e": {"Si28": -0.24, "Si304": 0.51, "mean of all atoms": 0.04}, "gap_eV": {"r²SCAN+rVV10": 0.41, "HSE06-D3(BJ)": 0.77}, "band_edges_from_the_vacuum_eV": {"r²SCAN+rVV10": {"highest_filled": -4.64, "lowest_empty": -4.23}, "HSE06-D3(BJ)": {"highest_filled": -4.8, "lowest_empty": -4.03}}, "dipole_e_Å": 0.48, "other_bonds_since_the_reactants": "H291–Si304 formed"}, {"state": "the leaving gas", "is": "a molecule of HCl", "lengths_Å": {"Cl305–H303": 1.28}, "stiff_vibrations_per_cm": [2970], "bonded_neighbours_Å": {"H303": "Cl305 1.28", "Cl305": "H303 1.28"}, "loewdin_charges_e": {"H303": 0.28, "Cl305": -0.19, "mean of all atoms": 0.05}, "homo_lumo_gap_eV": {"r²SCAN+rVV10": 7.77, "HSE06-D3(BJ)": 8.29}}]}, "structures": {"about": "Positions in Å of the reacting groups and the atoms that hold them, with the vacuum along +z. The slab is periodic in its plane, so two bonded atoms may be printed a cell apart. The minima and saddles are r²SCAN+rVV10's.", "the path's start": "Si4 10.82 15.41 14.99; Si27 7.72 13.55 13.79; Si28 11.47 13.48 13.79; Si59 9.60 13.35 12.39; Si60 13.45 13.49 12.49; H291 7.74 9.26 15.03; H303 11.50 12.28 14.68; Si304 7.27 12.16 15.61; Cl305 9.01 11.45 16.49; H306 6.59 13.01 16.63; H307 6.38 11.01 15.31", "the saddle": "Si4 10.86 15.28 14.96; Si27 7.77 13.38 13.74; Si28 11.48 13.24 13.93; Si59 9.71 13.36 12.40; Si60 13.38 13.48 12.54; H291 7.86 10.04 14.72; H303 11.18 12.08 15.50; Si304 7.36 11.53 15.17; Cl305 10.83 11.50 16.77; H306 7.92 11.53 16.54; H307 5.90 11.24 15.22", "the path's end": "Si4 10.87 15.28 14.95; Si27 7.79 13.38 13.72; Si28 11.47 13.24 13.93; Si59 9.72 13.38 12.38; Si60 13.38 13.48 12.54; H291 7.68 10.04 14.70; H303 11.79 12.07 15.63; Si304 7.86 11.59 15.24; Cl305 12.11 11.55 16.88; H306 9.15 11.39 15.95; H307 6.72 11.54 16.20"}, "notes_on_the_results": {"doubts": ["On this path the group's Si atom doesn't bond to the site that has lost its H. So the path's reaction energy, and any reverse barrier, are those of a form that lies well above the lowest product.", "Another proposed path, which might be lower, came to nothing in DFT. It reacted in another way first.", "This path's product lies 1.3 eV above the lowest that was found in r²SCAN+rVV10, so the rise to it is this path's alone, and the step's may be far lower."]}, "run_times": ["relaxations with the learned potential PET-MAD and D3(BJ) (307 atoms): 75 s on 8 vCPUs (AMD EPYC).", "search for the step's paths with the learned potential PET-MAD and D3(BJ) (307 atoms): 5,362 s on 16 vCPUs (AMD EPYC).", "r²SCAN+rVV10 relaxation in our DFT code, with the learned potential PET-MAD choosing the steps, 3 runs (305 to 307 atoms): 171 to 349 s each on 16 vCPUs (AMD EPYC).", "a run of our DFT code that needed more memory, 7 runs (305 to 307 atoms): 203 to 1,362 s each on 16 vCPUs (AMD EPYC, Intel Xeon).", "r²SCAN+rVV10 single point in our DFT code, with a search for lower electronic states, 3 runs (305 to 307 atoms): 251 to 565 s each on 32 vCPUs (AMD EPYC, Intel Xeon).", "r²SCAN+rVV10 search for saddles and their ends in our DFT code, with the learned potential PET-MAD choosing the steps (307 atoms): 21,255 s on 16 vCPUs (Intel Xeon).", "r²SCAN+rVV10 single point in our DFT code, with a search for lower electronic states, 4 runs (305 to 307 atoms): 396 to 606 s each on 16 vCPUs (AMD EPYC, Intel Xeon).", "r²SCAN+rVV10 relaxation of a molecule in our DFT code, with the learned potential PET-MAD choosing the steps (2 atoms): 18 s on 8 vCPUs (AMD EPYC).", "r²SCAN+rVV10 single point of a molecule in our DFT code, with a search for lower electronic states (2 atoms): 20 s on 8 vCPUs (AMD EPYC).", "rev-vdW-DF2 single point of a molecule in our DFT code, with a search for lower electronic states (2 atoms): 13 s on 8 vCPUs (Intel Xeon).", "RPBE single point of a molecule in our DFT code, with a search for lower electronic states (2 atoms): 8 s on 8 vCPUs (Intel Xeon).", "HSE06-D3(BJ) single point of a molecule in our DFT code, with a search for lower electronic states (2 atoms): 13 s on 8 vCPUs (Intel Xeon).", "rev-vdW-DF2 single point in our DFT code, with a search for lower electronic states (307 atoms): 141 s on 32 vCPUs (AMD EPYC).", "RPBE single point in our DFT code, with a search for lower electronic states, 2 runs (305 to 307 atoms): 186 to 255 s each on 16 vCPUs (AMD EPYC).", "HSE06-D3(BJ) single point in our DFT code, with a search for lower electronic states (307 atoms): 50 s on one H200.", "rev-vdW-DF2 single points on 3 structures in our DFT code, with a search for lower electronic states (307 atoms): 399 s on 32 vCPUs (AMD EPYC).", "RPBE single points on 3 structures in our DFT code, with a search for lower electronic states (307 atoms): 602 s on 16 vCPUs (AMD EPYC).", "HSE06-D3(BJ) single points on 3 structures in our DFT code, with a search for lower electronic states (307 atoms): 132 s on one H200.", "r²SCAN+rVV10 force constants by finite differences in our DFT code, 4 runs (305 to 307 atoms): 3,592 to 6,451 s each on 16 vCPUs (Intel Xeon).", "r²SCAN+rVV10 force constants by finite differences in our DFT code (2 atoms): 28 s on 8 vCPUs (Intel Xeon).", "search for the lowest product with the learned potential PET-MAD and D3(BJ) (307 atoms): 651 s on 16 vCPUs (AMD EPYC).", "rev-vdW-DF2 single point in our DFT code, with a search for lower electronic states (305 atoms): 337 s on 16 vCPUs (AMD EPYC).", "HSE06-D3(BJ) single point in our DFT code, with a search for lower electronic states (305 atoms): 1,770 s on 32 vCPUs (AMD EPYC 9755).", "a run of our DFT code that needed more memory (305 atoms): 1,930 s on 32 vCPUs (Intel Xeon).", "ωB97M-V single point in our DFT code, with a search for lower electronic states (305 atoms): 2,841 s on 60 vCPUs (Intel Xeon).", "single points of a molecule or a capped cluster in HSE06-D3(BJ), ωB97M-V, r²SCAN+rVV10, in a triple-zeta basis, in our DFT code, 5 runs (2 to 26 atoms): 5 to 60 s each on 8 vCPUs (AMD EPYC, Intel Xeon).", "CCSD(T) of a molecule or a capped cluster in a triple-zeta basis, with MP2 in a quadruple-zeta one, in our DFT code, 3 runs (26 atoms): 110 to 132 s each on 32 vCPUs (AMD EPYC).", "CCSD(T) of a molecule or a capped cluster in a triple-zeta basis, with MP2 in a quadruple-zeta one, in our DFT code (24 atoms): 231 s on 16 vCPUs (AMD EPYC).", "CCSD(T) of a molecule or a capped cluster in a triple-zeta basis, with MP2 in a quadruple-zeta one, in our DFT code (2 atoms): 6 s on 8 vCPUs (AMD EPYC)."]}